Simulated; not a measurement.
{"formula": "BaRhAsF", "space_group": "P4/nmm", "property": "a calculation that gave no result", "of": {"calculation": "magnetocrystalline anisotropy", "settings": {"functional": "r2SCAN", "self-consistent": false}}, "method": {"name": "magnetocrystalline anisotropy, for the crystal as relaxed in r²SCAN", "program": "dft"}, "caution": "The crystal's structure or ground state is in some doubt; see the notes after the results.", "structure": {"origin_choice": 2, "cell": {"a": 4.215, "c": 9.304}, "sites": [["Ba", "2c", 0.25, 0.25, 0.3313], ["Rh", "2a", 0.75, 0.25, 0], ["As", "2c", 0.25, 0.25, 0.8644], ["F", "2b", 0.75, 0.25, 0.5]], "relaxed_in": "r²SCAN", "starting_structure": "a calculated one from the Alexandria database"}, "ground_state": {"method": "r²SCAN", "program": "dft", "energy_above_hull_meV_per_atom": 0, "magnetic_order": "ferromagnetic", "kind_of_order_is_decided_in_this_method": false}, "notes_on_the_results": {"notes": ["The anisotropy is not settled, since the spins' response to spin–orbit coupling could not be solved.", "The remaining notes are on the crystal's structure and ground state.", "The magnetic order is undecided, since the lowest states are too close to rank with confidence. DFT often gives a metal weak moments that the real one lacks, so this one's may not be real.", "The ground state leaves out spin–orbit coupling, which is strong on Rh, and can change or remove the moments, and with them the order and any gap."]}, "run_times": {"this_calculation": ["r²SCAN single point with force-theorem magnetic anisotropy, stopped by an error (8 atoms, 324 k-points, spin-polarised): 25 s on 16 vCPUs (AMD EPYC)."]}}